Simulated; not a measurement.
{"step": "RuCl(CO)2* → RuCl(CO)* + CO*", "face": "CsCl-type RuSi(110)", "about": "Part of a network of reactions for the thermal atomic layer deposition of RuSi on itself. The slab was cut from the crystal at rev-vdW-DF2's lattice (a = 2.931 Å), and is 6.3 Å thick, with its lowest 50% of atoms held and Ru and Si outermost. In rev-vdW-DF2 it had the lowest surface energy of 8 endings of 5 low-index faces that aren't polar, each in its smallest cell, at chemical potentials midway between those of the film's equilibria with its two neighbouring solids. In rev-vdW-DF2's tests of this slab with Cl, CO and an adatom, a finer k-mesh than the energies' moved an energy of adsorption by up to 0.03 eV (1.5%), a wider cell (where the site was the same) by 0.02 eV (1.1%), and more held layers by 0.04 eV (2.2%), where the percentages are of those energies' mean size. The film is taken to be this form of the crystal, though it may grow in another, or be amorphous.", "method": "Plane-wave PAW DFT in our DFT code. rev-vdW-DF2 made the structures and vibrations, from starts that learned potentials proposed, and r²SCAN+rVV10, optB88-vdW and RPBE are single points on those structures. optB88-vdW is close kin to rev-vdW-DF2, so their agreement shows little, and RPBE has no dispersion, so it binds large fragments too weakly. A star marks what is adsorbed. Each fragment is alone in its cell on a clean face, where a film that grows is crowded and rough. Energies are electronic, with no zero-point energy unless they say so. The slab is Ru32Si32, with its lowest 32 atoms held, in a cell of 0.97 nm² by 22.5 Å, with a dipole correction. Its k-mesh is 2×2 shifted for structures and 3×3 for energies, which are extrapolated from a Gaussian smearing of 0.2 eV. Each energy had a search for lower electronic states. rev-vdW-DF2's also tested for a magnet, and the other methods have spin only where it found one. Wavenumbers are with the slab held still, so by the reduced mass the stretch of a bond to one of its atoms is too low, by up to about half where that atom is much the lighter. Reactants and products are each at their lowest found, and apart, from runs that aren't among those timed here. Atoms count as bonded within 1.22 times the sum of their covalent radii plus 0.1 Å, and hollows of different stacking aren't told apart.", "search": "The learned potential PET-MAD began 18 scans and 40 guesses with the bonds half made, and refined the lowest, which it also tried at 24 other places. Another learned potential climbed from 32 copies of the lowest tops. DFT tried 4 of the lowest paths, and a lower one may exist. Moves between sites and conformers are taken to be faster than the step. One calculator jumped between all these structures, which is the likely cause of any warning on its trajectory's energy.", "known_errors": ["Against 15 barriers of small molecules on Ru, Rh, Ir and NiAl, derived from measurements (three are those of functionals that match molecular beams, one of them RPBE), the mean absolute error was 0.41 eV (46% of the mean size) in rev-vdW-DF2, 0.50 (55%) in r²SCAN+rVV10, 0.35 (39%) in optB88-vdW and 0.16 (18%) in RPBE. On average rev-vdW-DF2 put the 7 from the gas 0.56 eV (77%) too low, the 5 splittings on the surface 0.29 eV (31%) too low and the 3 recombinations 0.28 eV (22%) too high. In rev-vdW-DF2, 29 differences between them of over 0.2 eV (0.87 on average) were 58% off, and 86% had the right sign. So rev-vdW-DF2 missed our pass mark (0.2 eV and 25%, with differences under 50% off and 85% right in sign). RPBE met it. Trends between faces are barely tested. No measured case had a halogen, a precursor or a large ligand, or was on Mo or a silicide.", "In all 26 whole reactions that were checked against tabulated enthalpies (of metal halides, carbonyls and RuO₄), all four methods put the way from the gaseous precursor to the film too far uphill, by a mean 1.6 to 1.9 eV a molecule (47% to 57% of the mean size). Their spread doesn't show this error, and how it's shared among the steps is unknown.", "A random 162 steps were searched again on PET-MAD alone, about three times as hard and from another seed. In rev-vdW-DF2 its top was over 0.1 eV lower (about 14% of a typical barrier) in 24, and that much higher in 11. Only 10 of the lower ones were converged saddles that lead to the products, and those were at most 0.5 eV lower.", "As a test of the program alone, VASP made r²SCAN+rVV10 single points on the same structures for 1099 steps of smaller fragments without spin. Its barriers differed from our DFT code's by a mean 0.004 eV (0.6% of their mean size), and by at most 0.03."], "outcome": "The top is a saddle that was converged on DFT's forces, with a negative curvature along its mode. DFT relaxations from its two sides gave the structures before and after it. Those could stop at 0.05 eV/Å, so either may be a shelf and no true minimum.", "top_above_the_reactants_eV": {"r²SCAN+rVV10": 0.9, "optB88-vdW": 0.77, "RPBE": 0.92}, "reaction_energy_eV": {"rev-vdW-DF2": -0.05, "r²SCAN+rVV10": -0.1, "optB88-vdW": -0.07, "RPBE": -0.12, "range": "0.07 eV, of values near zero (0.05 eV without RPBE)", "signs": "agree"}, "rates": {"about": "By transition-state theory, at kT/h over the highest in free energy of the top and the two sides, with no tunnelling, diffusion or count of equivalent paths. Where two fragments meet, a constant is per site, and is to be multiplied by both coverages. The adsorbate's atoms vibrate harmonically on a rigid slab, with imaginary modes and those under 50 cm⁻¹ raised to that, which understates the entropy of what is loosely bound.", "°C": [200, 300, 400], "forward": {"rev-vdW-DF2_zero_point_change_to_the_top_eV": -0.03, "rev-vdW-DF2_prefactor_over_the_top_at_300_°C_per_s": "2.6e+12", "log10_rate_constant_per_s": {"rev-vdW-DF2": [4.3, 5.7, 6.7], "r²SCAN+rVV10": [3.1, 4.7, 5.9], "optB88-vdW": [4.5, 5.9, 6.9], "RPBE": [2.9, 4.6, 5.8], "range": [1.6, 1.3, 1.1], "range_without_RPBE": [1.4, 1.2, 1.0]}}, "backward": {"rev-vdW-DF2_zero_point_change_to_the_top_eV": -0.02, "rev-vdW-DF2_prefactor_over_the_top_at_300_°C_per_s": "7.3e+11", "log10_rate_constant_per_s": {"rev-vdW-DF2": [3.1, 4.6, 5.7], "r²SCAN+rVV10": [1.4, 3.2, 4.5], "optB88-vdW": [3.0, 4.6, 5.7], "RPBE": [1.0, 2.9, 4.3], "range": [2.1, 1.7, 1.4], "range_without_RPBE": [1.7, 1.4, 1.2]}}}, "in_rev-vdW-DF2": {"apart": {"RuCl(CO)2*": "Ru to 2 Ru and 2 Si; C to 1 Ru; Cl to 1 Ru", "RuCl(CO)*": "Ru to 2 Ru and 2 Si; Cl to 1 Ru", "CO*": "C to 1 Ru"}, "along_the_path": {"before": {"eV_against_the_top_on_the_structures_mesh": -0.37, "parting_Ru1–C2_Å": 1.99, "bonded": "Ru to 2 Ru and 1 Si; C to 1 Ru (×2); Cl to 1 Ru"}, "top": {"eV_against_the_top_on_the_structures_mesh": 0.0, "parting_Ru1–C2_Å": 2.48, "bonded": "Ru to 2 Ru and 2 Si; C to 1 Ru (×2); Cl to 1 Ru"}, "after": {"eV_against_the_top_on_the_structures_mesh": -0.45, "parting_Ru1–C2_Å": 3.52, "bonded": "Ru to 2 Ru and 2 Si; C to 1 Ru (×2); Cl to 1 Ru"}}, "at_the_top": {"bonds_to_the_slab_Å": {"Ru1–Si(s)": [2.2, 2.83], "Ru1–Ru(s)": [2.77, 3.1], "C2–Ru(s)": [1.94], "C4–Ru(s)": [2.11], "Cl6–Ru(s)": [2.58]}, "own_bonds_Å": {"Ru1–C2": 2.48, "C2–O3": 1.17, "Ru1–C4": 1.95, "C4–O5": 1.18, "Ru1–Cl6": 2.42}, "bader_charge_e": -1.12, "bader_charges_e": {"Ru1": -0.03, "C2": 0.82, "O3": -1.08, "C4": 0.73, "O5": -1.08, "Cl6": -0.48}, "work_function_eV": {"clean": 5.14, "with_it": 5.63}, "d_band_centre_of_the_bonded_atoms_when_clean_eV": -1.33, "largest_move_of_a_slab_atom_Å": 0.32, "wavenumbers_cm-1": "108i 58 68 83 101 107 158 184 217 258 277 379 390 420 441 497 1794 1901", "structure_Å": "Ru1 0.00 0.00 1.78; C2 0.19 -2.46 2.02; O3 0.19 -2.75 3.15; C4 1.93 -0.12 2.04; O5 2.65 -0.12 2.98; Cl6 -2.34 -0.16 2.37; Si(s) 1.03 2.09 0.17; Si(s) -0.67 -0.15 -0.31; Ru(s) 2.06 -0.24 -0.06; Ru(s) 0.25 -2.58 0.08; Ru(s) -3.18 -0.17 -0.08"}}, "run_times": ["a search for a fragment's poses with the learned potential PET-MAD (70 atoms): 832 s on 16 vCPUs (AMD EPYC).", "a search for a step's saddles with the learned potential PET-MAD (70 atoms): 1,435 s on 16 vCPUs (AMD EPYC).", "rev-vdW-DF2 search for a saddle and its ends in our DFT code, with the learned potential PET-MAD choosing the steps, 2 runs (70 atoms): 362 to 1,168 s each on 16 vCPUs (AMD EPYC).", "rev-vdW-DF2 relaxation of a slab in our DFT code (64 atoms): 22 s on 16 vCPUs (AMD EPYC).", "rev-vdW-DF2 single point on a slab in our DFT code, with a search for lower electronic states, 3 runs (64 to 70 atoms): 13 to 289 s each on 16 vCPUs (AMD EPYC).", "r²SCAN+rVV10 single point on a slab in our DFT code, with a search for lower electronic states, 2 runs (64 to 70 atoms): 57 to 96 s each on 16 vCPUs (AMD EPYC).", "optB88-vdW single point on a slab in our DFT code, with a search for lower electronic states, 2 runs (64 to 70 atoms): 25 to 47 s each on 16 vCPUs (AMD EPYC).", "RPBE single point on a slab in our DFT code, with a search for lower electronic states, 2 runs (64 to 70 atoms): 15 to 31 s each on 16 vCPUs (AMD EPYC).", "searches for saddles and their ends with a learned potential, and not DFT (70 atoms): 38 s on one shared H100.", "rev-vdW-DF2 force constants of an adsorbate by finite differences in our DFT code (70 atoms): 384 s on 16 vCPUs (AMD EPYC)."]}